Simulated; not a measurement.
{"formula": "HfNb5Mo4", "space_group": "P4/mmm", "property": "relaxed structure and formation energy", "method": {"name": "r²SCAN", "program": "dft", "known_error": "On alloys and other crystals with few anions or none in our tests, it missed measured formation enthalpies by 0.05 eV per atom and volumes by 1.5% on average. Its competing phases and elements may have used any of our builds. Put on one zero, their energies agreed within 0.13 meV per atom in nine of ten, but about one magnetic run in fifty ended in another state."}, "notes": ["A learned potential took the relaxation's first steps, and DFT finished it. No distortion of lower symmetry was looked for, except any that an order of spins or orbitals brings, so the crystal may be unstable against one.", "The values with spin–orbit coupling rest on a further run, with no atom moved. All the others leave it out.", "The hull is built from a list of measured and predicted phases of these elements, in the same method. Most of those were relaxed by a learned potential and then loosely by DFT, which in a few left the potential's cell as it was.", "In our tests the cohesive energies of 22 transition metals missed by 0.4 eV per atom on average, and a compound carries its elements' errors in proportion.", "The states at the Fermi level are averaged over about 0.1 eV.", "A label such as Nb1 counts that element's sites, in the structure's order.", "The formation energy is relative to hcp Hf, bcc Nb and bcc Mo.", "Our list of phases has no other structure of this formula, so none was compared."], "values": {"formation_energy_eV_per_atom": -0.079, "energy_above_hull_meV_per_atom": 38, "cohesive_energy_eV_per_atom": 6.18, "band_gap_eV": 0.0, "states_at_fermi_level_per_eV_per_atom": 0.94, "unenhanced_sommerfeld_coefficient_mJ_per_K2_per_mol_of_atoms": 2.23, "density_g_per_cm3": 9.84, "volume_Å3_per_atom": 17.32, "magnetic_order": "none", "formation_energy_with_spin_orbit_eV_per_atom": -0.08, "band_gap_with_spin_orbit_eV": 0.0, "states_at_fermi_level_with_spin_orbit_per_eV_per_atom": 0.93, "dimensions_of_bonding": 3, "is_polar": false, "nearest_neighbours_Å": {"Nb–Mo": 2.74, "Hf–Nb": 2.99}, "neighbours": {"Hf": "8 Nb at 2.99 Å, 4 Hf at 3.24 Å and 2 Mo at 3.43 Å", "Nb1": "8 Mo at 2.79 Å and 6 Nb (2 at 3.20 and 4 at 3.24 Å)", "Nb2": "4 Mo at 2.74 Å, 4 Hf at 2.99 Å and 5 Nb (1 at 3.15 and 4 at 3.24 Å)", "Nb3": "8 Mo (4 at 2.79 and 4 at 2.82 Å) and 6 Nb (1 at 3.15, 1 at 3.20 and 4 at 3.24 Å)", "Mo1": "8 Nb (4 at 2.74 and 4 at 2.82 Å), 5 Mo at 3.24 Å and 1 Hf at 3.43 Å", "Mo2": "8 Nb at 2.79 Å and 6 Mo (1 at 3.20 and 5 at 3.24 Å)"}, "lowest_mixture_of_other_formulas": [{"formula": "Nb5Mo3", "space_group": "P4/mmm", "share_of_atoms": 0.4, "formation_energy_eV_per_atom": -0.11, "structure_is_from": "OQMD"}, {"formula": "Nb2Mo", "space_group": "I4/mmm", "share_of_atoms": 0.3, "formation_energy_eV_per_atom": -0.1, "structure_is_from": "Alexandria"}, {"formula": "Hf2NbMo3", "space_group": "R-3m", "share_of_atoms": 0.3, "formation_energy_eV_per_atom": -0.143, "structure_is_by_analogy": true}], "energy_above_that_mixture_meV_per_atom": 38}, "structure": {"cell": {"a": 3.236, "c": 16.535}, "sites": [["Hf", "1a", 0, 0, 0], ["Nb", "1d", 0.5, 0.5, 0.5], ["Nb", "2h", 0.5, 0.5, 0.1161], ["Nb", "2h", 0.5, 0.5, 0.3066], ["Mo", "2g", 0, 0, 0.2074], ["Mo", "2g", 0, 0, 0.4033]], "relaxed_in": "r²SCAN", "before_relaxation": {"source": "a calculated one from the Alexandria database", "space_group": "P4/mmm", "cell": {"a": 3.248, "c": 16.586}, "sites": [["Hf", "1a", 0, 0, 0], ["Nb", "1d", 0.5, 0.5, 0.5], ["Nb", "2h", 0.5, 0.5, 0.1148], ["Nb", "2h", 0.5, 0.5, 0.3062], ["Mo", "2g", 0, 0, 0.207], ["Mo", "2g", 0, 0, 0.4031]]}}, "notes_on_the_results": {"notes": ["No lower state came from starting with parallel or opposed spins. The first, coarse run had moments, which died in the relaxation."]}, "run_times": {"relaxation_and_ground_state": ["The learned potential PET-MAD, first guess at the structure, which DFT may not use (10 atoms): 11 s on 4 vCPUs (AMD EPYC).", "r²SCAN single point, 16 runs (10 atoms): from 11 s (50 k-points, spin-polarised) to 32 s (256 k-points, spin-polarised, light settings) on 4 vCPUs (AMD EPYC), summing to 6.0 min.", "r²SCAN single point, 4 runs (20 atoms, 128 k-points, spin-polarised, light settings): 11 to 15 s each on 16 vCPUs (AMD EPYC), summing to 53 s.", "r²SCAN relaxation, 3 runs (10 atoms): from 12 s (484 k-points, 4 steps) to 17 s (256 k-points, spin-polarised, 5 steps) on 16 vCPUs (AMD EPYC), summing to 42 s.", "r²SCAN single point with band energies (10 atoms, 288 k-points, bands at 141 k-points): 10 s on 16 vCPUs (AMD EPYC).", "r²SCAN single point with density of states (10 atoms, 98 k-points, 784-point k-mesh for the density of states): 20 s on 4 vCPUs (AMD EPYC).", "r²SCAN+SOC single point with density of states (10 atoms, 98 k-points, 784-point k-mesh for the density of states): 22 s on 16 vCPUs (AMD EPYC).", "Together these used 60 vCPU-minutes."]}}